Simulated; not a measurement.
{"formula": "Rb3ScNb2O8", "space_group": "P-3m1", "property": "spin–orbit splittings at the band edges", "method": {"name": "r²SCAN with spin–orbit coupling", "program": "dft", "known_error": "In our tests on 11 semiconductors with no atom heavier than tellurium, r²SCAN's split-off energies were typically 5% under the measured ones (in Carrier and Wei, arXiv:cond-mat/0403409), while its gaps are usually too narrow, and its spin splittings have had only one test against measurement (Sakano et al., arXiv:1205.3005)."}, "notes": ["The bands, and so the gap, were made self-consistent with spin–orbit coupling, with no atom moved.", "The crystal has an inversion, which with time reversal keeps every level twofold, so no band's spins are split.", "The remaining notes are on the crystal's structure and ground state.", "In a wide-gap oxide of Ti, V, Nb, Ta, Mo or W, the gap in r²SCAN is typically 0 to 15% below the measured edge of absorption, by our tests."], "values": {"r²SCAN_gap_without_the_coupling_eV": 4.48, "r²SCAN_gap_with_the_coupling_eV": 4.46, "valence_top_at": "M", "conduction_bottom_at": "Γ", "valence_spin_splitting_meV": 0, "valence_spin_splitting_coefficient_α_eV_Å": 0, "conduction_spin_splitting_meV": 0, "conduction_spin_splitting_coefficient_α_eV_Å": 0}, "structure": {"cell": {"a": 6.034, "c": 7.834}, "sites": [["Rb", "1a", 0, 0, 0], ["Rb", "2d", "1/3", "2/3", 0.3111], ["Sc", "1b", 0, 0, 0.5], ["Nb", "2d", "1/3", "2/3", 0.742], ["O", "2d", "1/3", "2/3", 0.9703], ["O", "6i", 0.1652, 0.8348, 0.6591]], "relaxed_in": "r²SCAN", "starting_structure": "a calculated one, made by putting other elements into a structure from the Materials Project or the Crystallography Open Database and relaxing it with the learned potential PET-OMat"}, "ground_state": {"method": "r²SCAN", "program": "dft", "energy_above_hull_meV_per_atom": 18, "magnetic_order": "none"}, "notes_on_the_results": {"notes": ["Without the coupling, neither edge is a threefold level that lies clear of the other bands, so no split-off energy is given."]}, "run_times": {"this_property": ["r²SCAN+SOC single point with band energies (14 atoms, 36 k-points, with a search for the band edges over many further k-points): 5 s on 16 vCPUs (AMD EPYC)."]}}